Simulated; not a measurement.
{"formula": "Cu3(P2O7)2", "space_group": "P-1", "property": "electric field gradients and quadrupole couplings", "method": {"name": "r²SCAN", "program": "dft", "known_error": "In our tests on 74 crystals, none a known magnet or with a U, 83 quadrupole couplings lay typically 10% from the measured ones, but small ones can be far off, and in four salts with nearly degenerate d orbitals Fe's Mössbauer splittings were mostly 1.6 to 3 times too large."}, "notes": ["The gradients are for atoms at rest. Vzz is the tensor's principal value of largest size. A coupling is the size of eQVzz/h, for the isotope's tabulated quadrupole moment Q (Stone, IAEA, INDC(NDS)-0833, 2021). A site's number counts its element's sites in the structure's order.", "The gradients are those of the magnetic state, whose order, uneven filling of the orbitals or slight distortion can give a site a gradient or an asymmetry that the structure's symmetry forbids. Where it makes a site's atoms differ, the largest is given. An NQR line leaves out the hyperfine field of that order, which would split it.", "The remaining notes are on the crystal's structure and ground state.", "r²SCAN can choose the wrong magnetic order, or give one to a crystal that really has none."], "caution": "Some of these results are doubtful; see the notes after them.", "structure": {"cell": {"a": 4.674, "b": 7.245, "c": 7.913, "alpha": 65.19, "beta": 83.33, "gamma": 69.55}, "sites": [["Cu", "1a", 0, 0, 0], ["Cu", "2i", -0.0069, 0.1781, 0.5593], ["P", "2i", 0.3683, 0.1439, 0.2001], ["P", "2i", 0.3821, 0.4558, 0.3252], ["O", "2i", 0.2284, 0.7015, 0.2564], ["O", "2i", 0.2256, 0.0343, 0.3873], ["O", "2i", 0.2243, 0.1571, 0.0347], ["O", "2i", 0.3025, 0.3882, 0.1716], ["O", "2i", 0.2732, 0.611, 0.6584], ["O", "2i", 0.2614, 0.3341, 0.5087], ["O", "2i", 0.2812, 0.9606, 0.7873]], "relaxed_in": "r²SCAN", "starting_structure": "a calculated one from the Materials Project"}, "values": {"sites": {"Cu1": {"Vzz_1e21_V_per_m2": -13.7, "asymmetry": 0.93, "Vzz_axis": "at 85° to its shortest bond (to O)", "isotope": "63Cu", "quadrupole_coupling_size_MHz": 73.1, "highest_NQR_line_MHz": 41.5}, "Cu2": {"Vzz_1e21_V_per_m2": -1.39, "asymmetry": 0.84, "Vzz_axis": "towards a neighbouring O", "isotope": "63Cu", "quadrupole_coupling_size_MHz": 7.4, "highest_NQR_line_MHz": 4.12}, "P1": {"Vzz_1e21_V_per_m2": 4.41, "asymmetry": 0.79}, "P2": {"Vzz_1e21_V_per_m2": 4.97, "asymmetry": 0.18}, "O1": {"Vzz_1e21_V_per_m2": -10.5, "asymmetry": 0.68, "isotope": "17O", "quadrupole_coupling_size_MHz": 6.53, "highest_NQR_line_MHz": 1.82}, "O2": {"Vzz_1e21_V_per_m2": -10.8, "asymmetry": 0.73, "isotope": "17O", "quadrupole_coupling_size_MHz": 6.66, "highest_NQR_line_MHz": 1.84}, "O3": {"Vzz_1e21_V_per_m2": 10.1, "asymmetry": 0.5, "isotope": "17O", "quadrupole_coupling_size_MHz": 6.25, "highest_NQR_line_MHz": 1.79}, "O4": {"Vzz_1e21_V_per_m2": 13.2, "asymmetry": 0.59, "isotope": "17O", "quadrupole_coupling_size_MHz": 8.16, "highest_NQR_line_MHz": 2.31}, "O5": {"Vzz_1e21_V_per_m2": 9.99, "asymmetry": 0.9, "isotope": "17O", "quadrupole_coupling_size_MHz": 6.18, "highest_NQR_line_MHz": 1.66}, "O6": {"Vzz_1e21_V_per_m2": 10.6, "asymmetry": 0.68, "isotope": "17O", "quadrupole_coupling_size_MHz": 6.57, "highest_NQR_line_MHz": 1.83}, "O7": {"Vzz_1e21_V_per_m2": -10.4, "asymmetry": 0.77, "isotope": "17O", "quadrupole_coupling_size_MHz": 6.45, "highest_NQR_line_MHz": 1.77}}}, "ground_state": {"method": "r²SCAN", "program": "dft", "energy_above_hull_meV_per_atom": 51, "magnetic_order": "antiferromagnetic"}, "notes_on_the_results": {"notes": ["By Löwdin's projections, Cu1's d orbitals hold 9.15 electrons, and dxy + dx²−y² − (dxz + dyz)/2 − dz² is −0.52, with z along the axis of Vzz; Cu2's d orbitals hold 8.97 electrons, and dxy + dx²−y² − (dxz + dyz)/2 − dz² is −0.05, with z along the axis of Vzz. These counts move charge from anions to cations, so they compare only between sites with like neighbours, and to about 0.03 electron. A positive imbalance makes Vzz more positive, but uneven p orbitals, which aren't counted, often outweigh it.", "Where the asymmetry is near 1, Vzz's sign and axis say little.", "The remaining notes are on the crystal's structure and ground state.", "The crystal's relaxation moved far from the starting structure.", "Without a U, the gap in r²SCAN of a compound with moments on an open d shell can be several times too narrow."]}, "run_times": {"this_property": ["r²SCAN single point with electric field gradients (42 atoms, 252 k-points, spin-polarised): 4.6 min on 16 vCPUs (Intel Xeon).", "r²SCAN single point (42 atoms, 252 k-points, spin-polarised): 5.0 min on 16 vCPUs (Intel Xeon).", "Together these used 2.6 vCPU-hours."]}}